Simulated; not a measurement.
{"formula": "BaMnO2", "space_group": "Pnma", "property": "magnetic ordering temperature, exchange couplings and magnons", "method": {"name": "r²SCAN linear response, with a classical Monte Carlo", "program": "The DFT code and UppASD 6.0.2", "known_error": "On insulators it came within a fifth of the measured ordering temperature for 10 of 16 in our first test, but within a quarter for only 3 of 11 in a second, where it gave 0.5 to 5 times the measured one."}, "notes": ["The spins are turned slightly, with all the electrons free to relax, and the energy is mapped on E = −Σ J e·e over pairs of unit vectors, so a positive J favours parallel spins.", "The magnons are from linear spin-wave theory without anisotropy.", "In our runs on cells with fewer spins, where it is known, the moment that turns with each is usually 4 to 30% larger than a spin's size as it's given here, and more for the heavier d metals. So the magnons' bandwidth, and any speed, are probably too high by as much.", "The response is on a k-mesh of 27 points, with 652 empty bands and a smearing of 0.05 eV.", "The response leaves out the U with which the crystal was relaxed.", "The Curie–Weiss temperature is much rougher than an ordering temperature, and can have the wrong sign where couplings compete.", "The spins' sizes are as the DFT code shares out the whole cell's spin among its atoms, which gives them much of what they induce around them.", "A coupling's neighbours are the number of such pairs that an atom of its first site has, on average.", "With the same couplings, quantum spins S would have mean-field and Curie–Weiss temperatures (S + 1)/S times as large as these classical ones.", "For Cr, Mn, Fe and Ni, r²SCAN's couplings are about 1.1 to 1.7 times too strong (judging by Alaei et al., arXiv:2504.15764). Classical spins order too low, which partly hides that in the temperature.", "An element's sites are numbered as they come in the structure.", "The remaining notes are on the crystal's structure and ground state.", "A real form can lie above another if it is made at high pressure or temperature. DFT can also misrank two forms, as r²SCAN puts rutile above anatase, and hcp Co above bcc.", "In our tests on oxides of divalent Mn or Ni, the gap in r²SCAN with a U was mostly too narrow, by up to 1.8 eV.", "r²SCAN+U can choose the wrong magnetic order, or give one to a crystal that really has none."], "values": {"neel_temperature_K": 393, "mean_field_temperature_K": 1040, "curie_weiss_temperature_K": -980, "model_keeps_the_order": true, "magnon_bandwidth_meV": 129, "fastest_magnon_speed_km_per_s": 39, "slowest_magnon_speed_km_per_s": 21, "mean_spins_as_shares_of_the_whole_spin_μB": {"Mn1": 4.16, "Mn2": 4.48}, "chief_couplings": [{"pair": "Mn2–Mn2", "distance_Å": 2.62, "neighbours": 1, "spins": "opposed", "J_meV": -133.9}, {"pair": "Mn2–Mn2", "distance_Å": 4.31, "neighbours": 1, "spins": "opposed", "J_meV": -16.2}, {"pair": "Mn1–Mn1", "distance_Å": 2.71, "neighbours": 1, "spins": "opposed", "J_meV": -193.6}, {"pair": "Mn1–Mn1", "distance_Å": 4.0, "neighbours": 1, "spins": "opposed", "J_meV": -45.6}, {"pair": "Mn1–Mn2", "distance_Å": 3.82, "neighbours": 1, "spins": "opposed", "J_meV": -26.7}, {"pair": "Mn1–Mn2", "distance_Å": 3.84, "neighbours": 1, "spins": "opposed", "J_meV": -31.6}]}, "structure": {"cell": {"a": 10.316, "b": 9.456, "c": 11.258}, "sites": [["Ba", "4c", 0.0687, 0.25, 0.3776], ["Ba", "4c", 0.0823, 0.25, 0.866], ["Ba", "8d", 0.2304, 0.0185, 0.1221], ["Mn", "8d", 0.0819, 0.6066, 0.8664], ["Mn", "8d", 0.1061, 0.6114, 0.3645], ["O", "4a", 0, 0, 0], ["O", "4c", 0.0587, 0.25, 0.1451], ["O", "4c", 0.3219, 0.25, 0.7342], ["O", "4c", 0.3513, 0.25, 0.9968], ["O", "8d", 0.0341, 0.0129, 0.7189], ["O", "8d", 0.2387, 0.044, 0.3862]], "relaxed_in": "r²SCAN+U (U = 1.7 eV on Mn)", "starting_structure": "a calculated one from the Materials Project"}, "ground_state": {"method": "r²SCAN+U", "program": "dft", "energy_above_hull_meV_per_atom": 8, "magnetic_order": "antiferromagnetic"}, "notes_on_the_results": {"notes": ["In this calculation it is an insulator.", "All of one atom's couplings add up to: Mn1 +299, Mn2 +204 meV. In such a sum each counts as positive where it favours this order. The model fades them out between 7 and 14 Å, and each sum is of the faded ones, though the chief couplings are given whole. In the model, parallel spins lie 254 meV per spin above this order, with the structure held.", "In the model this order is stable against every small turn, so no spiral, canting or other order lies lower.", "The remaining notes are on the crystal's structure and ground state.", "The crystal lies 8 meV per atom above another structure of this formula, one built by analogy with a form of BaCoO₂, in space group P3_121."]}, "run_times": {"this_property": ["r²SCAN single point (64 atoms, 3×3×3 k-mesh, spin-polarised, light settings): 48 s on 16 vCPUs (AMD EPYC).", "r²SCAN single point with exchange couplings (64 atoms, 3×3×3 k-mesh, spin-polarised): 56 min on 32 vCPUs (Intel Xeon).", "UppASD, classical Heisenberg Monte Carlo temperature scan with the model's ground state and spin waves (16 spins and 1,332 couplings per cell, supercells of some thousands of spins): 17 s on 16 vCPUs (Intel Xeon).", "Together these used 30 vCPU-hours."]}}